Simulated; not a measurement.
{"formula": "Co2TiAl", "space_group": "Fm-3m", "property": "vacancy", "of": {"defect": "Al vacancy", "ends_as": "Co on Al's site beside a vacancy of Co", "charge": 0}, "method": {"name": "r²SCAN supercell, relaxed in a fixed cell", "program": "dft", "known_error": "In 25 pure metals the vacancy's energy was 0.3 eV from the measured one on average and up to 1.1 eV off; no alloy or metallic compound was checked, and of magnetic compounds only two oxides, whose O vacancies were 0.3 and 0.9 eV too high."}, "notes": ["It is in an antiferromagnetic supercell of 64 atoms that repeats every 10.1 Å.", "In the compound the chemical potential of Al is at most its element's, and wherever it is lower, the vacancy costs less by as much.", "The remaining notes are on the crystal's structure and ground state.", "r²SCAN can give a metal moments that are too large, or that the real one lacks, and can choose the wrong order."], "caution": "The crystal's structure or ground state is in some doubt; see the notes after the results.", "values": {"formation_energy_with_its_atom_put_in_its_element_eV": 3.58, "the_same_with_no_atom_moved_eV": 4.34, "element_as": "fcc Al (space group Fm-3m)", "change_of_net_moment_muB": 0.8}, "structure": {"cell": {"a": 5.82}, "sites": [["Co", "8c", 0.25, 0.25, 0.25], ["Ti", "4a", 0, 0, 0], ["Al", "4b", 0.5, 0.5, 0.5]], "relaxed_in": "r²SCAN", "starting_structure": "a calculated one from the Materials Project"}, "ground_state": {"method": "r²SCAN", "program": "dft", "energy_above_hull_meV_per_atom": 0, "magnetic_order": "antiferromagnetic"}, "notes_on_the_results": {"notes": ["Relaxing moves the nearest atoms: 8 Co by between 2.45 Å inwards and 0.06 Å outwards; 6 Ti by 0.07 Å inwards on average. One Co atom moves into the empty site and leaves its own, so the defect is an antisite beside a vacancy of Co. The distances that shorten by 0.4 Å or more, to under 3.6 Å, are 1 Co–Ti from 4.75 to 2.84 Å, 3 Co–Co from 4.12 to 2.54 Å, 2 Co–Co from 2.94 to 2.52 Å, 2 Co–Ti from 4.86 to 2.95 Å and 1 Co–Co from 5.04 to 2.64 Å.", "A learned potential (PET-OMat) gave DFT its first guess. It also pushed the atoms around this vacancy to look for other minima, and the lowest that it reached in that way led DFT to the form that counts. Such a search can miss a still lower one. Also relaxed: the same site from its first guess, 0.67 eV higher (its largest move is Ti's 0.07 Å). That comparison is only on the relaxation's coarser k-points.", "The remaining notes are on the crystal's structure and ground state.", "In its magnetic order, a distortion strains the crystal by up to 2.2%, which is averaged out in the structure that is given."]}, "run_times": {"this_property": ["The learned potential PET-OMat, relaxations of a supercell with a vacancy (63 atoms, 1 defect position): 32 s on 16 vCPUs (AMD EPYC).", "r²SCAN relaxation in a fixed cell, 3 runs (3×3×3 k-mesh, spin-polarised): from 71 s (63 atoms, 4 steps) to 2.3 min (63 atoms, 5 steps) on 16 vCPUs (AMD EPYC), summing to 5.2 min.", "r²SCAN single point, 2 runs (8 atoms, spin-polarised): 9 s (216 k-points) and 29 s (1,536 k-points) on 4 vCPUs (Intel Xeon 6975P-C).", "r²SCAN single point, 2 runs (63 atoms, spin-polarised): 95 s (3×3×3 k-mesh) and 4.3 min (192 k-points) on 16 vCPUs (AMD EPYC).", "Together these used 3.1 vCPU-hours.", "Its runs, timed or not, include those on the perfect crystal, but not any shared ones behind its element's energy."]}}